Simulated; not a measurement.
{"material": "AlN with Y on 16.7% of the cation sites, as a (0001) film at 0% biaxial strain", "series": ["AlN with 8 X on cation sites, in a cell of 48 formula units, as a film at 0% strain: the element X changes", "AlN with n Y on cation sites, in a cell of 48 formula units, as a film at 0% strain: the number n changes", "Wurtzites with 8 Y on cation sites, in a cell of 48 formula units, as a film at 0% strain: the host changes", "AlN with 8 Y on cation sites, in a cell of 48 formula units, as a film: the strain changes"], "method": "Plane-wave PAW DFT in our DFT code, with static nuclei, in a neutral periodic cell of 48 formula units, Al40Y8N48. Structures were searched with the learned potential PET-MAD, which also proposed the steps, and relaxed on r²SCAN+rVV10's forces at the k-point (¼, ¼, ¼). Values in r²SCAN, PBEsol and LDA are each relaxed again in that functional, on its own lattice, and HSE06's are single points on the r²SCAN+rVV10 structures. Energies, gaps and charges are taken on four k-points that include Γ, after a search for lower electronic states, which also tries spin in the main method, and in the others if the gap is narrow. A gap is between the last filled and the first empty level there, a defect's included. The smooth cutoff is centred at 570 eV, or 510 eV in HSE06. The film is a bulk cell with no surfaces, whose plane is held at this strain from the same composition's stress-free wurtzite phase (positive is tensile). Its height is free. The cations are in one fixed quasi-random arrangement. Coordinations are Hoppe's effective ones, with their weighted bond lengths. The layered structure is the wurtzite's own cell, relaxed with each column's mean buckling held at zero, so it needn't be a minimum. Two cells' levels are lined up by the mean electrostatic potential at their N atoms. There is no vibrational, surface or interface energy.", "known_errors": ["The checks against measurements give mean differences, for r²SCAN+rVV10 unless another method is named. Our marks were set beforehand. A value's is in brackets, and changes between compositions or stresses have to be within 50% of their size, with 80% going the right way.", "The lattice constant a, against AlScN and GaScN films: 0.8% off on 13 values (mark 1%); the changes are 31% off; 9 of 9 go the right way. This met our marks.", "The ratio c/a, against AlScN, AlBN, GaScN and ZnMgO films: 0.9% off on 20 values (mark 1.5%); the changes are 33% off; 12 of 12 go the right way. This met our marks.", "The HSE06 gap, against AlScN, AlBN, AlYN and ZnMgO films: 12% off on 13 values (mark 10%); the changes are 39% off; 7 of 8 go the right way. This missed our marks.", "The dopant's share past which rock salt is lower than wurtzite, against where it first appears in films: 33% off on 4 values (mark 25%). This missed our marks. It's 49% against 35 to 40% in AlScN, 37% against 58% in ZnMgO, and 19% against 30% in AlCrN.", "Other dopants weren't checked, nor the effects of vacancies or strain.", "VASP's r²SCAN+rVV10 differs by 1% on 7 energies (of 339 meV per formula unit on average).", "In undoped crystals, on 33 energies (of 350 meV per formula unit on average), the differences from the RPA are 3% for r²SCAN+rVV10, 5% for r²SCAN, 9% for PBEsol, 6% for LDA and 4% for HSE06.", "A doped cell's stress-free phases are searched twice, the second time harder. So a lower form may remain.", "Another quasi-random arrangement of the dopants changed 36 energies between phases by 5% on average, and 27 meV per formula unit at most."], "energy_over_the_wurtzite_phase_meV_per_formula_unit": {"layered hexagonal (held flat)": {"r²SCAN+rVV10": 399.2, "r²SCAN": 402.1, "PBEsol": 355.3, "LDA": 364.3, "HSE06": 390.8, "methods_agree_on_the_sign": "yes"}}, "lowest_of_these": {"r²SCAN+rVV10": "wurtzite", "r²SCAN": "wurtzite", "PBEsol": "wurtzite", "LDA": "wurtzite", "HSE06": "wurtzite"}, "changes": {"from": "AlN with Y on 16.7% of the cation sites, stress-free", "the layered hexagonal (held flat) phase's energy over the wurtzite phase's, in meV per formula unit": {"r²SCAN+rVV10": 161.9, "r²SCAN": 156.3, "PBEsol": 164.3, "LDA": 172.3, "HSE06": 160.8, "methods_agree_on_the_sign": "yes"}, "the wurtzite phase's gap, in eV": {"r²SCAN+rVV10": 0.0, "r²SCAN": 0.0, "PBEsol": 0.0, "LDA": 0.0, "HSE06": 0.0, "methods_agree_on_the_sign": "too close to tell"}, "the wurtzite phase's last filled and first empty levels, in eV": {"HSE06": [0.0, 0.0]}}, "phases": {"wurtzite": {"search": "PET-MAD relaxed 17 starts, of which 17 kept this phase, and r²SCAN+rVV10 refined 1.", "r²SCAN+rVV10": {"a_A": 3.224, "c_A": 5.074, "c_over_a": 1.574, "mean_u": 0.3868, "least_and_most_buckling_of_a_column_A": [0.19, 0.69], "volume_per_cation_site_A3": 22.84, "by_element": {"Al": {"coordination": 4.0, "bond_A": 1.907, "bader_charge_e": 2.49}, "Y": {"coordination": 4.0, "bond_A": 2.208, "bader_charge_e": 1.97}, "N": {"coordination": 3.7, "bond_A": 1.924, "bader_charge_e": -2.4}}, "mean_stress_in_the_plane_GPa": 0.0}, "r²SCAN": {"a_A": 3.228, "c_A": 5.084}, "PBEsol": {"a_A": 3.23, "c_A": 5.072}, "LDA": {"a_A": 3.206, "c_A": 5.03}, "gap_eV": {"r²SCAN+rVV10": 3.88, "r²SCAN": 3.9, "PBEsol": 3.25, "LDA": 3.41, "HSE06": 4.65}}, "layered hexagonal (held flat)": {"r²SCAN+rVV10": {"a_A": 3.224, "c_A": 4.668, "c_over_a": 1.448, "mean_u": 0.5, "least_and_most_buckling_of_a_column_A": [0.0, 0.0], "volume_per_cation_site_A3": 21.01, "by_element": {"Al": {"coordination": 3.4, "bond_A": 1.838, "bader_charge_e": 2.51}, "Y": {"coordination": 4.4, "bond_A": 2.169, "bader_charge_e": 1.95}, "N": {"coordination": 3.1, "bond_A": 1.853, "bader_charge_e": -2.42}}, "mean_stress_in_the_plane_GPa": -24.8}, "r²SCAN": {"a_A": 3.228, "c_A": 4.695}, "PBEsol": {"a_A": 3.23, "c_A": 4.628}, "LDA": {"a_A": 3.206, "c_A": 4.576}, "gap_eV": {"r²SCAN+rVV10": 2.59, "r²SCAN": 2.65, "PBEsol": 2.07, "LDA": 2.01, "HSE06": 3.28}, "last_filled_and_first_empty_levels'_shifts_from_the_wurtzite_phase_eV": {"HSE06": [1.18, -0.19]}}}, "r²SCAN+rVV10_structure_of_the_wurtzite_phase": {"cell_A": [[9.672, 0.0, 0.0], [0.0, 11.168, 0.0], [0.0, 0.0, 10.149]], "fractional_positions": {"Al": "0.0029 0.0005 0.9996; 0.1618 0.2469 0.9978; 0.9967 0.1613 0.2474; 0.1611 0.4080 0.2453; 0.9920 0.0001 0.5006; 0.1538 0.2511 0.4975; 0.9965 0.1659 0.7492; 0.1607 0.4084 0.7541; 0.0097 0.5050 0.9950; 0.1577 0.7557 0.0033; 0.0044 0.6759 0.2492; 0.1557 0.9249 0.2471; 0.9937 0.4997 0.5085; 0.1520 0.7582 0.5024; 0.9950 0.6686 0.7502; 0.1555 0.9218 0.7551; 0.3276 0.9992 0.0018; 0.4990 0.2518 0.0066; 0.3283 0.1753 0.2445; 0.5091 0.4003 0.2501; 0.5063 0.2434 0.4932; 0.3280 0.1578 0.7533; 0.3298 0.4895 0.0148; 0.4969 0.7535 0.9981; 0.5050 0.9266 0.2546; 0.5111 0.7552 0.5120; 0.4991 0.9195 0.7511; 0.8333 0.2518 0.9928; 0.6712 0.1596 0.2561; 0.6756 0.9967 0.5027; 0.8332 0.2494 0.5071; 0.6678 0.1631 0.7426; 0.8410 0.4193 0.7539; 0.6651 0.4998 0.9992; 0.8458 0.7509 0.9965; 0.8410 0.9200 0.2553; 0.6779 0.5006 0.5129; 0.8352 0.7491 0.5081; 0.6770 0.6730 0.7546; 0.8419 0.9144 0.7469", "Y": "0.3301 0.0049 0.4900; 0.5065 0.3999 0.7488; 0.3271 0.6727 0.2376; 0.3287 0.4898 0.4784; 0.3257 0.6713 0.7480; 0.6699 0.0025 0.9928; 0.8464 0.4125 0.2470; 0.6699 0.6744 0.2463", "N": "0.9973 0.0045 0.1876; 0.1566 0.2462 0.1851; 0.9935 0.1633 0.4397; 0.1284 0.4053 0.4287; 0.9973 0.0056 0.6888; 0.1622 0.2444 0.6906; 0.9976 0.1651 0.9373; 0.1668 0.4111 0.9433; 0.0297 0.5192 0.1790; 0.1464 0.7707 0.1853; 0.9962 0.6631 0.4411; 0.1394 0.9130 0.4315; 0.0041 0.5011 0.6979; 0.1373 0.7663 0.6874; 0.0045 0.6660 0.9362; 0.1648 0.9191 0.9443; 0.3303 0.0063 0.2019; 0.5055 0.2375 0.1932; 0.3277 0.1987 0.4288; 0.5331 0.4045 0.4435; 0.3253 0.9938 0.7077; 0.4947 0.2136 0.6754; 0.3324 0.1672 0.9451; 0.4951 0.4168 0.9636; 0.3362 0.4699 0.2094; 0.4997 0.7796 0.1773; 0.3321 0.6922 0.4690; 0.5232 0.9105 0.4406; 0.3157 0.4841 0.6922; 0.5228 0.7608 0.6966; 0.3275 0.6602 0.9788; 0.4780 0.9101 0.9345; 0.6729 0.9988 0.2106; 0.8312 0.2267 0.1792; 0.6734 0.1617 0.4452; 0.8340 0.4149 0.4658; 0.6732 0.9974 0.6999; 0.8327 0.2516 0.6951; 0.6620 0.1932 0.9261; 0.8398 0.4204 0.9486; 0.6532 0.4896 0.1817; 0.8557 0.7643 0.1825; 0.6699 0.6641 0.4645; 0.8349 0.9123 0.4462; 0.6877 0.5113 0.7007; 0.8369 0.7518 0.6944; 0.6697 0.6701 0.9493; 0.8577 0.9077 0.9312"}}, "run_times": ["one phase's search with PET-MAD, and its r²SCAN+rVV10 relaxations in our DFT code (96 atoms): 133 s on 4 vCPUs (AMD EPYC).", "one phase's search with PET-MAD, and its r²SCAN+rVV10 relaxations in our DFT code (96 atoms): 184 s on 8 vCPUs (AMD EPYC).", "one phase's r²SCAN+rVV10 relaxations in our DFT code as a clamped film, with starts and steps from PET-MAD (96 atoms): 106 s on 8 vCPUs (AMD EPYC).", "one route's r²SCAN+rVV10 relaxations and elastic bands in our DFT code, with starts and steps from PET-MAD (96 atoms): 654 s on 8 vCPUs (Intel Xeon).", "r²SCAN+rVV10 single points in our DFT code, with a search for lower electronic states and Bader charges (96 atoms): 564 s on 8 vCPUs (AMD EPYC).", "the phases, bands and saddle relaxed again in r²SCAN, in our DFT code, with steps from PET-MAD (96 atoms): 1,104 s on 8 vCPUs (Intel Xeon).", "r²SCAN single points in our DFT code, with a search for lower electronic states (96 atoms): 154 s on 8 vCPUs (AMD EPYC).", "the phases, bands and saddle relaxed again in PBEsol, in our DFT code, with steps from PET-MAD (96 atoms): 380 s on 8 vCPUs (AMD EPYC).", "PBEsol single points in our DFT code, with a search for lower electronic states (96 atoms): 83 s on 8 vCPUs (Intel Xeon).", "the phases, bands and saddle relaxed again in LDA, in our DFT code, with steps from PET-MAD (96 atoms): 690 s on 8 vCPUs (Intel Xeon).", "LDA single points in our DFT code, with a search for lower electronic states (96 atoms): 48 s on 8 vCPUs (Intel Xeon).", "HSE06 single points in our DFT code, with a search for lower electronic states (96 atoms): 23 s on one H100."]}